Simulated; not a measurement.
{"formula": "LaTiSe3", "space_group": "Pnma", "property": "refractive index and optical absorption", "method": {"name": "r²SCAN by independent particles, moved to HSE06's gap, without excitons, local fields, phonons or spin–orbit coupling", "program": "dft", "known_error": "We have no test on magnets, and in our tests on 54 other crystals with direct gaps over 1.2 eV, it missed the refractive index measured below the gap by 3% on average."}, "notes": ["In a magnet one shift for all transitions is crude, and those within an ion's own shell, which colour many such crystals, are missing. r²SCAN misplaces the f levels of La, so the transitions from or to them are unreliable.", "HSE06 can hold up moments and open a false gap in a compound that is really a metal, as many with one d electron or a mixed valence are.", "The onsets share the error of HSE06's gap. In our tests on 44 magnetic insulators of 3d metals, HSE06 missed the measured gap, mostly an edge of absorption, by 0.7 eV on average, and was usually too wide.", "Coordinates of k are in the reciprocal axes of the conventional cell.", "The remaining notes are on the crystal's structure and ground state.", "r²SCAN can choose the wrong magnetic order, or give one to a crystal that really has none."], "caution": "The crystal's structure or ground state is in some doubt; see the notes after the results.", "values": {"refractive_index_at_long_wavelengths": 3.22, "electronic_permittivity": 10.4, "refractive_index_at_589_nm": 3.59, "refractive_index_at_589_nm_by_polarisation": {"along a": 3.28, "along b": 3.76, "along c": 3.73}, "birefringence_at_long_wavelengths": 0.099, "birefringence_at_589_nm": 0.482, "abbe_number": null, "onset_of_direct_absorption_at_1_per_μm_eV": 1.14, "onset_above_band_gap_eV": 0.03, "onset_of_direct_absorption_at_10_per_μm_eV": 1.94, "direct_absorption_at_589_nm_per_μm": 16, "efficiency_of_an_ideal_solar_cell_0.5_μm_thick_by_direct_absorption_percent": 31.4}, "structure": {"cell": {"a": 8.338, "b": 4.108, "c": 13.762}, "sites": [["La", "4c", 0.0841, 0.25, 0.1687], ["Ti", "4c", 0.3406, 0.25, 0.9495], ["Se", "4c", 0.1959, 0.25, 0.7858], ["Se", "4c", 0.3374, 0.25, 0.5097], ["Se", "4c", 0.4812, 0.25, 0.1116]], "relaxed_in": "r²SCAN", "starting_structure": "a calculated one from the Alexandria database"}, "ground_state": {"method": "r²SCAN", "program": "dft", "energy_above_hull_meV_per_atom": 16, "magnetic_order": "antiferromagnetic"}, "notes_on_the_results": {"notes": ["Every transition is moved up by 0.52 eV, which makes the least direct gap 1.11 eV, as in HSE06. That is also its band gap.", "The transition across r²SCAN's least direct gap, at a point near k = (0, 0.42, 0), is forbidden or nearly so: its Kane energy 2|p|²/m is under 0.01 eV. The first transition at that point whose mean Kane energy is 1 eV or more lies 1.95 eV higher.", "Up to 8 eV, the mean ε₂, smoothed by 0.1 eV, has a peak of 10 at 6.2 eV.", "Light of 589 nm lies above the direct gap, so the index there is the real part of a complex one, which we haven't tested and which can change fast with the wavelength. The mean index doesn't rise from 656 nm to 486, where it is 3.94 and 3.65, so it has no Abbe number.", "Sunlight (AM1.5G) offers 44.0 mA/cm² above the band gap of 1.11 eV, of which a film 500 nm thick on a mirror, with no reflection at its front, absorbs 41.8. With only the radiative loss of a perfect absorber with that gap, a film's efficiency would be 31.4%.", "The remaining notes are on the crystal's structure and ground state.", "Without a U, the gap in r²SCAN of a compound with moments on an open d shell can be several times too narrow."]}, "run_times": {"this_property": ["HSE06 single point with band energies (20 atoms, 20 k-points, bands at 9 k-points, spin-polarised): 7.2 min on 16 vCPUs (Intel Xeon).", "r²SCAN single point with independent-particle optics (20 atoms, 288 k-points, 144-point k-mesh for the optics, 297 bands, k·p interpolation between the k-points, spin-polarised): 4.6 min on 16 vCPUs (Intel Xeon).", "r²SCAN single point with independent-particle optics (20 atoms, 288 k-points, 1 k-point for the optics, 98 empty bands, spin-polarised): 5.0 min on 16 vCPUs (AMD EPYC).", "Together these used 4.5 vCPU-hours."]}}